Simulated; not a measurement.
{"formula": "GeTe2", "space_group": "I-42d", "property": "effective masses", "method": {"name": "r²SCAN+rVV10 without spin–orbit coupling or phonons, as the bare bands' conductivity masses, averaged over each edge's carriers at 300 K", "program": "The DFT code and BoltzTraP2 26.3.1", "known_error": "In our tests against HSE06 with spin–orbit coupling, r²SCAN's mean masses were 8% off for the electrons of 12 semiconductors and 13% off for the holes of nine, which were mostly too light."}, "notes": ["A carrier's mass is the harmonic mean over directions.", "The distance to the next band is the least at one k-point, among the states within 0.1 eV of the edge.", "Spin–orbit coupling on its heavy atoms can change the masses markedly.", "Coordinates of k are in the reciprocal axes of the conventional cell.", "The remaining notes are on the crystal's structure and ground state.", "With spin–orbit coupling a gap in r²SCAN+rVV10 is usually too narrow, so it needn't be nearer the real one than the gap without."], "caution": "The crystal's structure or ground state is in some doubt; see the notes after the results.", "structure": {"cell": {"a": 6.148, "c": 10.745}, "sites": [["Ge", "4a", 0, 0, 0], ["Te", "8d", 0.261, 0.25, 0.125]], "relaxed_in": "r²SCAN+rVV10", "starting_structure": "a calculated one from the Alexandria database"}, "values": {"electron_mass_mₑ": 0.38, "electron_masses_by_direction_mₑ": {"in the ab plane": 0.39, "along c": 0.37}, "electron_density_of_states_mass_mₑ": 0.6, "effective_density_of_conduction_states_at_300_K_per_cm3": 1.2e+19, "conduction_bottom_at": "zone-boundary point k = (0, 0, 1)", "distance_to_the_next_conduction_band_eV": 0.0, "hole_mass_mₑ": 0.46, "hole_masses_by_direction_mₑ": {"in the ab plane": 0.58, "along c": 0.32}, "hole_density_of_states_mass_mₑ": 0.45, "effective_density_of_valence_states_at_300_K_per_cm3": 7.6e+18, "valence_top_at": "Γ", "distance_to_the_next_valence_band_eV": 0.24}, "ground_state": {"method": "r²SCAN+rVV10", "program": "dft", "energy_above_hull_meV_per_atom": 25, "magnetic_order": "none"}, "notes_on_the_results": {"notes": ["Two bands meet at the conduction bottom.", "The remaining notes are on the crystal's structure and ground state.", "In r²SCAN+rVV10, a gap as narrow as this crystal's is often half the real one, or less."]}, "run_times": {"this_property": ["r²SCAN+rVV10 single point with band energies (6 atoms, 5×5×5 k-mesh, bands at 30 k-points): 31 s on 4 vCPUs (Intel Xeon).", "r²SCAN+rVV10 single point with band energies, 5 runs (6 atoms, 5×5×5 k-mesh): from 14 s (bands at 168 k-points) to 25 s (bands at 320 k-points) on 16 vCPUs, summing to 1.7 min.", "BoltzTraP2, band interpolation and Boltzmann transport (6 atoms, 5 bands, 666 irreducible k-points): 19 s on 4 vCPUs (AMD EPYC).", "Together these used 31 vCPU-minutes."]}}